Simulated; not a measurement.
{"formula": "Sc3AsTe3", "space_group": "P6_3/m", "property": "electric field gradients and quadrupole couplings", "method": {"name": "r²SCAN+rVV10", "program": "dft", "known_error": "In our tests on 74 crystals, 83 quadrupole couplings of various elements lay typically 10% from the measured ones, and within 25% four times in five, though small ones can be far off."}, "notes": ["The gradients are for atoms at rest. Vzz is the tensor's principal value of largest size. A coupling is the size of eQVzz/h, for the isotope's tabulated quadrupole moment Q (Stone, IAEA, INDC(NDS)-0833, 2021).", "Spin–orbit coupling is left out, which can move the gradients at and beside Te. In our tests it moved some heavy elements' by next to nothing, and Bi's in Bi₂Se₃ by over half."], "caution": "Some of these results are doubtful; see the notes after them.", "structure": {"cell": {"a": 11.156, "c": 3.929}, "sites": [["Sc", "6h", 0.4946, 0.1482, 0.25], ["As", "2c", "1/3", "2/3", 0.25], ["Te", "6h", 0.3532, 0.311, 0.25]], "relaxed_in": "r²SCAN+rVV10", "starting_structure": "a calculated one from the Open Quantum Materials Database"}, "values": {"sites": {"Sc": {"Vzz_1e21_V_per_m2": 1.39, "asymmetry": 0.97, "isotope": "45Sc", "quadrupole_coupling_size_MHz": 7.37, "highest_NQR_line_MHz": 1.42}, "As": {"Vzz_1e21_V_per_m2": 4.49, "asymmetry": 0.0, "Vzz_axis": "along c", "isotope": "75As", "quadrupole_coupling_size_MHz": 33.7, "highest_NQR_line_MHz": 16.9}, "Te": {"Vzz_1e21_V_per_m2": -6.32, "asymmetry": 0.84}}}, "ground_state": {"method": "r²SCAN+rVV10", "program": "dft", "energy_above_hull_meV_per_atom": 80, "magnetic_order": "none"}, "notes_on_the_results": {"notes": ["By Löwdin's projections, As's p orbital along the axis of Vzz holds 1.36 electrons, and the two across it 1.42 each on average. These counts move charge from anions to cations, so they compare only between sites with like neighbours, and to about 0.03 electron. In our tests an imbalance of under 0.2 electron followed the gradient poorly.", "At Sc and Te, a coarser mesh of k-points may change the gradient by up to a quarter, or by 0.04 × 10²¹ V/m² where it is small.", "Where the asymmetry is near 1, Vzz's sign and axis say little.", "The remaining notes are on the crystal's structure and ground state.", "The ground state's bands, in r²SCAN+rVV10, touch or overlap only slightly, and that functional can close a real gap."]}, "run_times": {"this_property": ["r²SCAN+rVV10 single point with electric field gradients, 2 runs (14 atoms): 13 s (325 k-points) and 22 s (576 k-points) on 16 vCPUs (AMD EPYC).", "r²SCAN+rVV10 single point (14 atoms, 325 k-points): 21 s on 16 vCPUs (AMD EPYC).", "Together these used 15 vCPU-minutes."]}}